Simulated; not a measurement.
{"formula": "ZnFeP2O7", "space_group": "P-1", "property": "magnetic ground state among collinear orders", "method": {"name": "r²SCAN+U (U = 2.5 eV on Fe)", "program": "dft", "known_error": "On oxides and halides with a U in our tests, it told rightly whether a magnet has a net moment or is an antiferromagnet in 158 of 184, missed measured ordered moments by 0.3 μB on average, and gave an order to 10 of 11 that really have none. Its competing phases and elements may have used one too. Put on one zero, their energies agreed within 0.13 meV per atom in nine of ten, but about one magnetic run in fifty ended in another state."}, "notes": ["The moments are spins alone, and a site's is that within a sphere whose radius is about 0.4 of its atom's shortest bond.", "A label such as O4 counts that element's sites, in the structure's order.", "In our tests on oxides, the gap in r²SCAN with a U missed measured ones by 0.5 eV on average, and was about as often too wide as too narrow."], "caution": "Some of these results are doubtful; see the notes after them.", "structure": {"cell": {"a": 5.554, "b": 6.318, "c": 7.366, "alpha": 82.27, "beta": 86.44, "gamma": 72.38}, "sites": [["Zn", "2i", 0.1776, 0.3455, 0.3446], ["Fe", "2i", 0.2337, 0.8444, 0.8056], ["P", "2i", 0.2795, 0.8024, 0.3898], ["P", "2i", 0.3032, 0.3177, 0.9081], ["O", "2i", 0.1158, 0.6456, 0.4275], ["O", "2i", 0.1239, 0.0431, 0.3315], ["O", "2i", 0.1387, 0.5509, 0.8333], ["O", "2i", 0.1829, 0.1367, 0.8935], ["O", "2i", 0.3958, 0.3124, 0.0997], ["O", "2i", 0.4443, 0.7232, 0.2148], ["O", "2i", 0.4481, 0.7839, 0.5509]], "relaxed_in": "r²SCAN+U (U = 2.5 eV on Fe)", "starting_structure": "a calculated one from the Materials Project"}, "values": {"magnetic_order": "antiferromagnetic", "kind_of_order_is_decided_in_this_method": true, "net_moment_μB_per_formula_unit": 0.0, "site_moments_μB": {"Fe": [3.39, -3.39], "O4": [0.03, -0.03]}, "list_of_orders": [{"order": "the ground state's order (spins opposed in none of the Fe–Fe pairs at 4.04 Å, none at 5.08 Å and all at 5.18 Å)", "energy_meV_per_magnetic_atom": -2.9}, {"order": "spins opposed in none of the Fe–Fe pairs at 4.04 Å, none at 5.08 Å and half at 5.18 Å", "energy_meV_per_magnetic_atom": -2.9}, {"order": "spins opposed in all of the Fe–Fe pairs at 4.04 Å, none at 5.08 Å and all at 5.18 Å", "energy_meV_per_magnetic_atom": -2.8}, {"order": "spins opposed in all of the Fe–Fe pairs at 4.04 Å, none at 5.08 Å and half at 5.18 Å", "energy_meV_per_magnetic_atom": -2.7}, {"order": "parallel spins", "energy_meV_per_magnetic_atom": 0}]}, "ground_state": {"method": "r²SCAN+U", "program": "dft", "energy_above_hull_meV_per_atom": 6}, "notes_on_the_results": {"notes": ["By their coarse meshes of k-points, the list's energies can be several meV off.", "Spins are parallel out to 5.08 Å, and opposed in all of the Fe–Fe pairs at 5.18 Å and in all at 5.55 Å. The spins form (1 1 −1) layers 1.7 to 2.1 Å apart, two up and two down.", "This is the lowest state found from 17 collinear starts. The list's distances and energies, per Fe, are from rougher runs with fewer k-points, on the structure relaxed from parallel spins. With the full k-points, and relaxed only where that promised a gain, this state lies 2.9 meV per Fe below parallel spins. Relaxing this order promised next to no gain, so its structure is the one to which the parallel start relaxed. The list leaves out further states, from −1.9 up.", "The electrons with a U may settle in several states, and this is the lowest that a search found in this cell."]}}